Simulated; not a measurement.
{"formula": "Sc4NiRh2Au", "space_group": "R-3m", "property": "optical response and colour of a metal", "method": {"name": "r²SCAN", "program": "dft", "known_error": "In our tests on 21 metals, its reflectance near 633 nm missed the measured one by 4 percentage points in the median, but by 19 to 28 in copper, TiN and AuAl₂, and in an earlier test by 38 in VN."}, "notes": ["The spectrum is that of independent particles, without local fields or spin–orbit coupling. The free electrons' damping isn't calculated, but taken as 0.1 eV. The transitions between bands are smeared by 0.1 eV, and their lifetimes, which would smooth peaks and dips, are left out.", "A reflectance is a flat surface's at normal incidence, and the colour is that of its mirror reflection in daylight. They and ε are means over polarisations. The film is free-standing and has that mean ε, and the sunlight is AM1.5G. The sphere is far smaller than the wavelength, and a value for a range is a mean over photon energy. The dip is the lowest clear local minimum from 390 to 750 nm, and its place is only rough.", "The lowest plasmon is taken as the first energy at which ε₁ rises through zero with an ε₂ under 2, or under 5 if that zero is sharp. The strongest peak of energy loss can lie far higher. Over 8 eV ε₁ often grazes zero, so the plasmon can be many eV wide, and another zero could have counted. Its energy hasn't been tested against measurement."], "structure": {"cell": {"a": 4.587, "c": 22.513}, "sites": [["Sc", "6c", 0, 0, 0.1206], ["Sc", "6c", 0, 0, 0.3716], ["Ni", "3a", 0, 0, 0], ["Rh", "6c", 0, 0, 0.2511], ["Au", "3b", 0, 0, 0.5]], "relaxed_in": "r²SCAN", "starting_structure": "a calculated one from the Alexandria database"}, "values": {"unscreened_plasma_energy_of_free_electrons_eV": 6.06, "polarisation_of_plasmon_and_onset": "none, as they are those of the mean ε", "lowest_plasmon_eV": 12.33, "interband_onset_eV": null, "reflectance_percent": {"450 nm": 30, "550 nm": 36, "633 nm": 50, "650 nm": 52}, "permittivity_at_633_nm": {"ε1": -3.5, "ε2": 8.0}, "dip_in_reflectance": {"wavelength_nm": 480, "reflectance_percent": 27}, "interband_ε2": {"0.5 eV": 45, "0.75 eV": 21, "1 eV": 9.1, "1.25 eV": 6.6, "1.5 eV": 7.5, "2 eV": 7.3, "3 eV": 8.9, "5 eV": 12}, "plasmonic_quality_−ε1/ε2_at_633_nm": 0.44, "colour_CIELAB": {"L*": 68, "a*": 11, "b*": 11, "C*": 16}, "sunlight_absorbed_by_an_opaque_piece_percent": 39, "daylight_through_a_10_nm_film_percent": 52, "width_of_hyperbolic_range_eV": 0.0, "absorption_of_a_small_sphere_in_water_um2_per_um3": {"400 to 700 nm": 23, "700 to 1350 nm": 7.8}, "mean_interband_ε2_from_800_to_2500_nm": 15}, "ground_state": {"method": "r²SCAN", "program": "dft", "energy_above_hull_meV_per_atom": 49, "magnetic_order": "none"}, "notes_on_the_results": {"notes": ["The mean ε₁ first rises through zero at 2.28 eV, but with an ε₂ of 6.3 that is too damped to count as a plasmon. The lowest zero that is sharp, or has little loss, is the plasmon at 12.33 eV.", "Up to 8 eV, the mean ε₂ of the transitions between bands has a local peak of 15 at 3.7 eV. It is already over 1 at 0.3 eV, the lowest energy that is looked at, so no onset is given. A clear window, in which it stays under 1 just above the plasmon, is looked for only where the plasmon lies under 5 eV.", "Between 0.5 and 5 eV, a small sphere of it in water absorbs with its most prominent peak at 2.18 eV, where its cross-section for each volume is 32 μm² per μm³ and ε is −1.3 + 6.4i for the polarisation that absorbs most. By 5 eV that cross-section has risen further, to 42. The sphere's plasmon needs ε₁ near −3.5 and a small ε₂.", "From 3.96 eV to 4.42 eV, ε₁ is negative for one polarisation and positive for another, and that is the widest of several such stretches. But to count as hyperbolic it has to be larger in size than ε₂ in both, and no such range is 0.05 eV wide. Within that stretch it comes nearest at 4.25 eV, where ε is 0.69 + 12i across c and −0.67 + 11i along c."]}, "run_times": {"this_property": ["r²SCAN single point with independent-particle optics (8 atoms, 500 k-points, 135 bands, k·p interpolation between the k-points): 2.2 min on 4 vCPUs (Intel Xeon)."]}}